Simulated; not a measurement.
{"subject": "A step of wet etching: the B–N bond of B(OH)₂–NHB(NH₂)₂, attacked in water by OH⁻, with 3 further water molecules", "context": "The cluster is a free molecule that stands for one site of boron nitride, with no lattice to hold it. The etchant is met in TMAH, KOH and ammonia baths. Clusters and etchants are crossed systematically, so this needn't be a workable etch, and one step's rate isn't a film's etch rate.", "cluster_smiles": "NB(N)[NH:2][B:1](O)O", "etchant_smiles": "[OH-:3]", "numbered_atoms": "1 is the centre, 2 leaves it, and 3 or an atom like it attacks. Protons on N, O, S and halogens are free to move, so the names are of the starting forms.", "total_charge": -1, "method": {"search": "A learned potential (OrbMol-v2), with a correction for the solvent that we fitted to DFT, searched at random for the complexes, intermediates and saddles, with protons passing directly or by way of the other molecules. It kept only paths on which the named etchant breaks the named bond, though a water may bind the centre too, and which leave the cluster's other bonds whole. So an attack by another of the molecules, on another bond or on a capping group may be faster. Most of that search ran on a quicker network that we taught to copy the potential, which then refined the lowest. All structures are closed shells, so no path by way of radicals, or of the solid's own electrons and holes, was searched.", "structures_and_vibrations": "B3LYP-D4 in PySCF, in a C-PCM continuum of water with SMD's radii (but at least 2 Å for metals), then converged the lowest candidates, followed each saddle downhill to both its ends by relaxations in short steps, and gave the vibrations, by differences of its forces. Its basis is def2-SVP on H to F, and def2-TZVP on heavier atoms without the main groups' f functions, with diffuse functions on N, chalcogens and halogens. Every structure, vibration and energy here is from DFT or beyond. ", "energies": "Final energies are single points by PySCF, in the def2-TZVPD basis with density fitting, in SMD's continuum of water at 25 °C, with SMD18's radii for Br and I and at least 2 Å for each metal. Elements past Kr have def2's scalar-relativistic core potentials, and there is no other relativity, no spin–orbit coupling and no counterpoise correction. The second continuum is C-PCM, with 1.2 times the van der Waals radii (1.32 Å for H, and at least 2.4 Å for metals) and no surface tensions. The values in a vacuum are on the same structures. There most ions with two or more negative charges don't bind their last electrons, which only the basis holds in. CCSD(T) is a composite estimate of its basis limit in a vacuum, with ωB97M-V's solvation energy added: Hartree–Fock in quadruple zeta, MP2's correlation extrapolated from triple and quadruple zeta (both by PySCF), and Psi4's DLPNO-CCSD(T) less its local MP2 in triple zeta, with its normal cut-offs, but for a tight one on pairs and looser ones on triples. The bases are jun-cc-pV(n+d)Z for H, B to F and Al to Cl, cc-pwCVnZ for the d block, and aug-cc-pwCVnZ less its highest diffuse shell for the heavier p block, with core potentials from Cu on. The d block's outer cores and the heavier p block's d shells are correlated, and other cores are frozen. On 14 small reactions of ours, the local approximation was 0.014 eV (0.6% of their mean size) from canonical CCSD(T) on average, and at most 0.04 eV (3%), and bound every complex a little too weakly.", "charges_and_bond_orders": "Charges, Wiberg's bond orders (both in intrinsic atomic orbitals) and frontier levels are ωB97M-V's in SMD. Atoms are numbered by their lines in that point's own structure, and angles are in degrees.", "free_energies": "A free energy adds to each method's energy the zero-point and thermal terms of a rigid rotor and harmonic oscillator, with Grimme's free-rotor entropy for soft modes, at 1 mol/L. Each state is the lowest arrangement that was found for it, with no symmetry number or entropy of conformers, so values are for one bond. Changes of conformer and of hydrogen bonds, the moves of protons away from an intermediate's centre or within the reactants' and products' complexes, and a metal's uptake of water are all taken to be fast.", "barriers_and_rates": "The barrier is the largest rise in free energy along the path, from the separate reactants, their complex, or any intermediate that is reached before that rise's top. B3LYP-D4, with estimated thermal terms, judges which minima off the path are so reached. But where such a minimum seemed deep enough to raise the barrier, and its way in lay within about 30 kJ/mol of that top, ωB97M-V at 25 °C settles it for all methods. Every method's barrier is along the path that is lowest by ωB97M-V, which needn't be its own lowest. Rates are Eyring's, with no tunnelling or recrossing. The continuum is that of pure water at 25 °C at every temperature, which is a rough stand-in for a hot or concentrated bath, and its own entropy is counted in the energy. Bringing molecules together costs a gas's entropy here, so a barrier from the separate reactants probably grows too fast with temperature, by roughly 15 kJ/mol in 100 K, and these rates give no reliable activation energy."}, "known_errors": "These calculations missed their check against measurements, in every method. On 31 measured rates of molecules in water, ωB97M-V's barriers are 13 kJ/mol (17%) off on average, which is over a hundredfold in rate. It orders 49 of 53 clearly different pairs of molecules' rates rightly, but its differences are about as far off as the measured ones are large. Against 19 etch rates of Si, Ge and their compounds, each taken as one site's barrier, it's 27 kJ/mol (30%) off, and orders only 16 of 21 clear pairs rightly, so it doesn't predict selectivities. Its 22 activation energies are 30 kJ/mol (51%) too low on average. No molecule tested an oxidation, fluoride's attack on Si, or any bond of Si or Ge but Si–O, and nothing tested HfO₂, ZrO₂, a low-k film or any III–V compound but AlN. Water's own path also runs in such a bath, so a barrier above water's doesn't mean that this etchant slows the step. In our own tests, three new searches in place of the one, with an earlier and less thorough way of following them up, moved 102 barriers by 4 kJ/mol (6%) on average, 13 of them by over 10, and by at most 26. Converging and vibrating the structures again in a triple-zeta basis on every atom moved 21 smaller cases' barriers by 1.2 kJ/mol (1.4%) on average, and by at most 4. The forces leave out the grid's response. Adding it, on a finer grid, moved 34 structures' free energies by 0.3 kJ/mol on average (0.4% of a typical barrier), and by at most 3.", "separate_reactants": {"about": "The zero of every level is the cluster alone at 1 mol/L, and the etchant together with its waters at 1 mol/L, each in the continuum.", "cluster": {"centre": "B5", "centre's_charge": 0.92, "centre's_neighbours": [{"atoms": "B5–N4", "group": "NH(B), which leaves", "length_ang": 1.423, "bond_order": 1.03, "charge": -0.88, "hydrogen_bonds_accepted": 0}, {"atoms": "B5–O6", "group": "OH", "length_ang": 1.383, "bond_order": 0.98, "charge": -0.74, "hydrogen_bonds_accepted": 0, "angle_from_the_leaving_atom": 121}, {"atoms": "B5–O7", "group": "OH", "length_ang": 1.385, "bond_order": 0.99, "charge": -0.75, "hydrogen_bonds_accepted": 0, "angle_from_the_leaving_atom": 123}], "highest_filled_eV": -9.137, "lowest_empty_eV": 0.571}, "etchant_with_its_waters": {"molecules": "OH⁻ + 3 H₂O", "highest_filled_eV": -9.85}}, "mechanism": "associative: the centre takes a new group, and the bond breaks afterwards", "lowest_path_found": [{"point": "the reactants' complex", "molecules": "B₂H₆N₃O₂⁻ + 4 H₂O", "free_energy_at_25_C_kJ_per_mol": {"ωB97M-V": 3.0, "PBE0-D3(BJ)": 2.3, "r²SCAN-D4": -1.1, "LC-ωPBE-D3(BJ)": 7.3, "CCSD(T)": 1.0, "ωB97M-V in C-PCM": 5.0}, "energy_without_thermal_terms_by_ωB97M-V_kJ_per_mol": -57.3, "centre": "B5", "centre's_charge": 0.82, "centre's_neighbours": [{"atoms": "B5–N4", "group": "NH(B), which leaves", "length_ang": 1.449, "bond_order": 0.97, "charge": -0.86, "hydrogen_bonds_accepted": 0}, {"atoms": "B5–O6", "group": "O", "length_ang": 1.345, "bond_order": 1.16, "charge": -0.87, "hydrogen_bonds_accepted": 3, "angle_from_the_leaving_atom": 125}, {"atoms": "B5–O7", "group": "OH", "length_ang": 1.415, "bond_order": 0.93, "charge": -0.77, "hydrogen_bonds_accepted": 0, "angle_from_the_leaving_atom": 113}]}, {"point": "saddle 1", "what": "Between the two ends of its descents, B5–O9 forms and H20 moves from O9 to O8.", "unstable_mode_per_cm": "261i", "that_mode_mostly_changes": ["B5–O9", "O8–H20"], "free_energy_at_25_C_kJ_per_mol": {"ωB97M-V": 62.3, "PBE0-D3(BJ)": 63.0, "r²SCAN-D4": 55.7, "LC-ωPBE-D3(BJ)": 67.1, "CCSD(T)": 68.4, "ωB97M-V in C-PCM": 61.2}, "energy_without_thermal_terms_by_ωB97M-V_kJ_per_mol": -9.6, "centre": "B5", "centre's_charge": 0.85, "centre's_neighbours": [{"atoms": "B5–N4", "group": "NH(B), which leaves", "length_ang": 1.475, "bond_order": 0.89, "charge": -0.88, "hydrogen_bonds_accepted": 0}, {"atoms": "B5–O6", "group": "OH", "length_ang": 1.426, "bond_order": 0.89, "charge": -0.78, "hydrogen_bonds_accepted": 0, "angle_from_the_leaving_atom": 115}, {"atoms": "B5–O7", "group": "OH", "length_ang": 1.417, "bond_order": 0.92, "charge": -0.81, "hydrogen_bonds_accepted": 0, "angle_from_the_leaving_atom": 118}, {"atoms": "B5–O9", "group": "OH₂", "length_ang": 1.873, "bond_order": 0.35, "charge": -0.73, "hydrogen_bonds_accepted": 0, "angle_from_the_leaving_atom": 105}], "other_changing_bonds": [{"atoms": "O8–H20", "length_ang": 1.425, "bond_order": 0.27}, {"atoms": "O9–H20", "length_ang": 1.071, "bond_order": 0.58}]}, {"point": "intermediate 1", "what": "an adduct", "molecules": "B₂H₈N₃O₃⁻ + 3 H₂O", "free_energy_at_25_C_kJ_per_mol": {"ωB97M-V": 22.5, "PBE0-D3(BJ)": 27.4, "r²SCAN-D4": 23.5, "LC-ωPBE-D3(BJ)": 27.9, "CCSD(T)": 24.1, "ωB97M-V in C-PCM": 25.3}, "energy_without_thermal_terms_by_ωB97M-V_kJ_per_mol": -63.4, "centre": "B5", "centre's_charge": 0.83, "centre's_neighbours": [{"atoms": "B5–N4", "group": "NH(B), which leaves", "length_ang": 1.52, "bond_order": 0.8, "charge": -0.86, "hydrogen_bonds_accepted": 0}, {"atoms": "B5–O6", "group": "OH", "length_ang": 1.517, "bond_order": 0.7, "charge": -0.76, "hydrogen_bonds_accepted": 2, "angle_from_the_leaving_atom": 109}, {"atoms": "B5–O7", "group": "OH", "length_ang": 1.486, "bond_order": 0.8, "charge": -0.83, "hydrogen_bonds_accepted": 0, "angle_from_the_leaving_atom": 107}, {"atoms": "B5–O9", "group": "OH", "length_ang": 1.483, "bond_order": 0.78, "charge": -0.83, "hydrogen_bonds_accepted": 0, "angle_from_the_leaving_atom": 114}]}, {"point": "saddle 2", "what": "Between the two ends of its descents, H23 moves from O10 to N4.", "unstable_mode_per_cm": "1094i", "that_mode_mostly_changes": ["O10–H23", "N4–H23"], "free_energy_at_25_C_kJ_per_mol": {"ωB97M-V": 40.5, "PBE0-D3(BJ)": 37.9, "r²SCAN-D4": 31.4, "LC-ωPBE-D3(BJ)": 38.9, "CCSD(T)": 43.2, "ωB97M-V in C-PCM": 45.9}, "energy_without_thermal_terms_by_ωB97M-V_kJ_per_mol": -29.9, "centre": "B5", "centre's_charge": 0.85, "centre's_neighbours": [{"atoms": "B5–N4", "group": "NH₂(B), which leaves", "length_ang": 1.584, "bond_order": 0.67, "charge": -0.82, "hydrogen_bonds_accepted": 0}, {"atoms": "B5–O6", "group": "OH", "length_ang": 1.47, "bond_order": 0.81, "charge": -0.81, "hydrogen_bonds_accepted": 0, "angle_from_the_leaving_atom": 112}, {"atoms": "B5–O7", "group": "OH", "length_ang": 1.467, "bond_order": 0.8, "charge": -0.81, "hydrogen_bonds_accepted": 0, "angle_from_the_leaving_atom": 111}, {"atoms": "B5–O8", "group": "OH", "length_ang": 1.489, "bond_order": 0.77, "charge": -0.79, "hydrogen_bonds_accepted": 1, "angle_from_the_leaving_atom": 105}], "other_changing_bonds": [{"atoms": "N4–H23", "length_ang": 1.271, "bond_order": 0.43}, {"atoms": "O10–H23", "length_ang": 1.26, "bond_order": 0.4}]}, {"point": "intermediate 2", "what": "an adduct", "molecules": "B₂H₉N₃O₃ + OH⁻ + 2 H₂O", "free_energy_at_25_C_kJ_per_mol": {"ωB97M-V": 25.4, "PBE0-D3(BJ)": 26.8, "r²SCAN-D4": 20.9, "LC-ωPBE-D3(BJ)": 25.6, "CCSD(T)": 29.9, "ωB97M-V in C-PCM": 35.7}, "energy_without_thermal_terms_by_ωB97M-V_kJ_per_mol": -47.3, "centre": "B5", "centre's_charge": 0.87, "centre's_neighbours": [{"atoms": "B5–N4", "group": "NH₂(B), which leaves", "length_ang": 1.7, "bond_order": 0.51, "charge": -0.75, "hydrogen_bonds_accepted": 0}, {"atoms": "B5–O6", "group": "OH", "length_ang": 1.455, "bond_order": 0.83, "charge": -0.81, "hydrogen_bonds_accepted": 0, "angle_from_the_leaving_atom": 107}, {"atoms": "B5–O7", "group": "OH", "length_ang": 1.44, "bond_order": 0.87, "charge": -0.85, "hydrogen_bonds_accepted": 0, "angle_from_the_leaving_atom": 106}, {"atoms": "B5–O11", "group": "OH", "length_ang": 1.45, "bond_order": 0.83, "charge": -0.84, "hydrogen_bonds_accepted": 0, "angle_from_the_leaving_atom": 107}]}, {"point": "saddle 3", "what": "Between the two ends of its descents, B5–N4 breaks.", "unstable_mode_per_cm": "262i", "that_mode_mostly_changes": ["N4–B5"], "free_energy_at_25_C_kJ_per_mol": {"ωB97M-V": 35.8, "PBE0-D3(BJ)": 36.9, "r²SCAN-D4": 28.9, "LC-ωPBE-D3(BJ)": 42.1, "CCSD(T)": 42.5, "ωB97M-V in C-PCM": 38.2}, "energy_without_thermal_terms_by_ωB97M-V_kJ_per_mol": -38.9, "centre": "B5", "centre's_charge": 0.89, "centre's_neighbours": [{"atoms": "B5–N4", "group": "NH₂(B), which leaves", "length_ang": 2.028, "bond_order": 0.29, "charge": -0.79, "hydrogen_bonds_accepted": 0}, {"atoms": "B5–O6", "group": "OH", "length_ang": 1.404, "bond_order": 0.94, "charge": -0.84, "hydrogen_bonds_accepted": 0, "angle_from_the_leaving_atom": 100}, {"atoms": "B5–O7", "group": "OH", "length_ang": 1.423, "bond_order": 0.89, "charge": -0.79, "hydrogen_bonds_accepted": 0, "angle_from_the_leaving_atom": 101}, {"atoms": "B5–O8", "group": "OH", "length_ang": 1.411, "bond_order": 0.91, "charge": -0.8, "hydrogen_bonds_accepted": 0, "angle_from_the_leaving_atom": 104}]}, {"point": "the products' complex", "molecules": "BH₆N₃ + BH₂O₃⁻ + 3 H₂O", "free_energy_at_25_C_kJ_per_mol": {"ωB97M-V": -21.0, "PBE0-D3(BJ)": -23.0, "r²SCAN-D4": -26.8, "LC-ωPBE-D3(BJ)": -16.9, "CCSD(T)": -21.0, "ωB97M-V in C-PCM": -17.1}, "energy_without_thermal_terms_by_ωB97M-V_kJ_per_mol": -92.6, "centre": "B5", "centre's_charge": 0.89, "centre's_neighbours": [{"atoms": "B5–N4", "group": "NH₂(B), which leaves", "length_ang": 4.933, "bond_order": 0, "charge": -0.84, "hydrogen_bonds_accepted": 1}, {"atoms": "B5–O6", "group": "OH", "length_ang": 1.393, "bond_order": 0.95, "charge": -0.78, "hydrogen_bonds_accepted": 0}, {"atoms": "B5–O7", "group": "OH", "length_ang": 1.408, "bond_order": 0.92, "charge": -0.78, "hydrogen_bonds_accepted": 0}, {"atoms": "B5–O8", "group": "O", "length_ang": 1.335, "bond_order": 1.19, "charge": -0.89, "hydrogen_bonds_accepted": 3}]}], "barrier": {"at_25_C_kJ_per_mol": {"ωB97M-V": 62.3, "PBE0-D3(BJ)": 63.0, "r²SCAN-D4": 56.8, "LC-ωPBE-D3(BJ)": 67.1, "CCSD(T)": 68.4, "ωB97M-V in C-PCM": 61.2}, "range_over_the_methods_kJ_per_mol": 11.6, "that_range_as_percent_of_ωB97M-V's_barrier": 19, "by_ωB97M-V_it_runs": "from the separate reactants to saddle 1", "its_parts_by_ωB97M-V_kJ_per_mol": {"energy_in_a_vacuum": -51.6, "the_continuum": 42.0, "zero_point_energy": 11.2, "thermal_enthalpy": -6.1, "minus_T_times_entropy": 66.8}, "the_same_rise_by_the_structures'_B3LYP-D4_kJ_per_mol": 66.8}, "rates": [{"celsius": 25, "barrier_by_ωB97M-V_kJ_per_mol": 62.3, "log10_of_the_rate_per_second_with_1_mol_per_L_of_etchant": {"ωB97M-V": 1.9, "PBE0-D3(BJ)": 1.8, "r²SCAN-D4": 2.8, "LC-ωPBE-D3(BJ)": 1.0, "CCSD(T)": 0.8, "ωB97M-V in C-PCM": 2.1}, "log10_of_the_dilute_rate_constant_from_the_separate_reactants_by_ωB97M-V_L_per_mol_s": 1.9}, {"celsius": 80, "barrier_by_ωB97M-V_kJ_per_mol": 74.3, "log10_of_the_rate_per_second_with_1_mol_per_L_of_etchant": {"ωB97M-V": 1.9, "PBE0-D3(BJ)": 1.8, "r²SCAN-D4": 2.9, "LC-ωPBE-D3(BJ)": 1.2, "CCSD(T)": 1.0, "ωB97M-V in C-PCM": 2.0}}], "net_reaction": {"about": "That bond's reaction with the neutral reagent, between separate molecules in the continuum with no explicit water, each at 1 mol/L but for water, which is pure. Against eight measured equilibria, ωB97M-V's net reactions are 28 kJ/mol (109%) too favourable for the four in which HF replaces a borate's OH, and 6 (47%) off on average for the rest.", "smiles": "NB(N)NB(O)O + O >> NB(N)N + OB(O)O", "free_energy_at_25_C_kJ_per_mol": {"ωB97M-V": -36.5, "PBE0-D3(BJ)": -35.4, "r²SCAN-D4": -37.8, "LC-ωPBE-D3(BJ)": -36.9, "CCSD(T)": -33.6, "ωB97M-V in C-PCM": -40.1}, "energy_without_thermal_terms_by_ωB97M-V_kJ_per_mol": -14.1}, "starts_in_the_search": 9012, "series": ["B–NHB(NH₂)₂, with NH₂ or OH on the centre, in which what changes is the number of OH groups on the centre", "B(OH)₂–NHB(NH₂)₂ with each etchant"], "structures_ang": {"the separate cluster": ["N 1.268 0.641 -1.154", "B 0.396 0.937 -0.065", "N 0.365 2.250 0.501", "N -0.483 -0.084 0.497", "B -0.671 -1.453 0.158", "O 0.046 -2.025 -0.876", "O -1.564 -2.276 0.825", "H 1.319 -0.276 -1.581", "H 1.886 1.332 -1.564", "H -0.236 2.506 1.276", "H 0.952 3.008 0.172", "H -1.058 0.241 1.272", "H -0.172 -2.960 -1.002", "H -2.047 -1.840 1.542"], "the reactants' complex": ["N -1.180 -1.402 0.720", "B -1.552 -1.173 -0.660", "N -2.508 -2.035 -1.280", "N -0.925 -0.122 -1.426", "B 0.018 0.905 -1.031", "O 0.486 1.090 0.216", "O 0.425 1.736 -2.102", "O -1.254 1.921 2.056", "O 2.624 -0.348 0.845", "O 1.929 3.289 0.523", "O 1.323 -2.813 0.531", "H -1.809 -1.929 1.320", "H -0.729 -0.636 1.212", "H -2.974 -2.790 -0.789", "H -2.780 -1.951 -2.253", "H -1.195 -0.089 -2.406", "H 1.820 0.201 0.596", "H 1.039 2.417 -1.790", "H -0.618 1.586 1.359", "H -1.979 1.279 2.049", "H 3.290 -0.130 0.176", "H 2.852 2.996 0.524", "H 1.394 2.444 0.413", "H 0.412 -2.431 0.578", "H 1.890 -2.015 0.621"], "saddle 1": ["N 2.060 -0.153 -1.730", "B 0.605 -0.121 -1.706", "N -0.082 0.775 -2.585", "N -0.099 -0.920 -0.745", "B -1.499 -0.819 -0.293", "O -2.462 -0.653 -1.331", "O -1.910 -1.658 0.773", "O 0.309 0.941 2.134", "O -1.606 0.857 0.538", "O 2.407 1.616 0.596", "O 0.115 -1.587 2.699", "H 2.534 -0.968 -1.348", "H 2.549 0.203 -2.547", "H 0.390 1.294 -3.317", "H -1.093 0.800 -2.643", "H 0.500 -1.442 -0.111", "H -3.357 -0.609 -0.967", "H -1.224 -1.727 1.474", "H 0.146 1.548 2.869", "H -0.798 0.938 1.237", "H -1.431 1.535 -0.133", "H 1.629 1.372 1.176", "H 2.316 1.048 -0.203", "H 0.213 -0.582 2.558", "H -0.210 -1.690 3.605"], "intermediate 1": ["N 0.610 1.688 -1.152", "B 1.078 0.334 -0.908", "N 2.460 0.169 -0.474", "N 0.200 -0.780 -0.955", "B -1.319 -0.838 -0.930", "O -1.807 -0.556 0.479", "O -1.715 -2.212 -1.336", "O -0.681 1.776 1.411", "O -1.970 0.187 -1.782", "O -0.205 -1.755 2.380", "O 1.647 0.443 2.311", "H -0.252 1.796 -1.680", "H 1.288 2.413 -1.374", "H 2.874 -0.760 -0.515", "H 3.144 0.881 -0.717", "H 0.631 -1.662 -0.685", "H -2.770 -0.630 0.539", "H -2.678 -2.300 -1.315", "H -0.199 1.954 0.566", "H -1.181 0.955 1.174", "H -1.727 0.039 -2.706", "H -0.824 -1.386 1.704", "H 0.509 -1.083 2.418", "H 2.040 0.339 1.410", "H 0.846 0.987 2.136"], "saddle 2": ["N 1.383 -0.007 -2.488", "B 0.470 -0.397 -1.475", "N 0.007 -1.751 -1.371", "N 0.052 0.585 -0.444", "B -1.477 0.634 -0.036", "O -2.369 0.638 -1.204", "O -1.852 -0.566 0.721", "O -1.616 1.884 0.760", "O -0.313 1.419 3.178", "O 1.456 0.118 1.610", "O 1.727 -2.482 0.934", "H 1.729 -0.643 -3.198", "H 1.760 0.931 -2.559", "H -0.830 -1.935 -0.825", "H 0.128 -2.395 -2.147", "H 0.346 1.525 -0.722", "H -2.191 1.406 -1.763", "H -1.332 -0.627 1.534", "H -2.556 2.055 0.920", "H -0.876 1.673 2.410", "H 0.417 0.924 2.717", "H 2.281 0.612 1.492", "H 0.759 0.360 0.588", "H 1.202 -2.419 0.107", "H 1.695 -1.541 1.262"], "intermediate 2": ["N 0.137 -0.818 -2.137", "B 1.232 -0.295 -1.411", "N 2.582 -0.574 -1.726", "N 0.942 0.604 -0.238", "B 1.040 -0.131 1.292", "O 2.454 -0.243 1.614", "O 0.432 0.784 2.223", "O -2.206 1.009 1.693", "O -1.684 2.058 -0.598", "O -2.354 -1.357 0.717", "O 0.434 -1.443 1.175", "H -0.827 -0.641 -1.878", "H 0.244 -1.473 -2.904", "H 3.362 -0.180 -1.212", "H 2.858 -1.183 -2.489", "H 1.606 1.382 -0.200", "H 2.859 -0.981 1.139", "H -0.549 0.877 2.088", "H -2.912 1.354 2.257", "H 0.012 1.041 -0.341", "H -2.229 1.589 -1.246", "H -2.381 -0.411 1.116", "H -2.555 -1.242 -0.223", "H -0.525 -1.413 0.975", "H -1.970 1.686 0.311"], "saddle 3": ["N -1.210 -1.628 2.190", "B -0.511 -0.563 1.572", "N -0.933 0.805 1.705", "N 0.644 -0.854 0.701", "B 0.175 -1.498 -1.163", "O 1.087 -0.752 -1.927", "O 0.454 -2.889 -1.060", "O -1.215 -1.268 -1.251", "O 0.617 1.835 -1.839", "O 1.845 2.057 0.430", "O -1.826 1.451 -1.041", "H -0.990 -2.602 2.018", "H -2.031 -1.488 2.770", "H -1.635 1.051 2.399", "H -0.242 1.542 1.584", "H 1.215 -1.633 1.026", "H 0.897 0.238 -1.955", "H 1.399 -3.063 -1.168", "H 1.411 2.026 -0.492", "H 0.837 2.424 -2.574", "H -0.902 1.684 -1.396", "H 2.791 2.170 0.261", "H -1.674 1.310 -0.082", "H -1.454 -0.316 -1.276", "H 1.251 -0.040 0.568"], "the products' complex": ["N -0.735 1.633 1.696", "B 0.629 1.206 1.891", "N 1.693 1.867 1.179", "N 0.907 0.033 2.677", "B -1.803 -0.412 -1.421", "O -2.264 0.528 -0.503", "O -2.788 -0.720 -2.380", "O -0.589 -0.968 -1.417", "O 0.417 -2.156 0.777", "O 1.599 0.602 -1.471", "O -0.079 -2.714 -3.321", "H -0.906 2.581 1.371", "H -1.435 1.347 2.377", "H 1.551 2.813 0.837", "H 2.657 1.711 1.463", "H 0.224 -0.284 3.361", "H -1.605 0.782 0.183", "H -2.458 -1.374 -3.013", "H 0.030 -1.702 -0.020", "H 0.604 -1.425 1.406", "H 1.858 -0.151 2.985", "H 0.777 0.040 -1.440", "H 1.650 1.006 -0.577", "H 0.331 -2.210 -4.039", "H -0.265 -2.032 -2.601"]}, "run_times": ["search by a learned potential (OrbMol-v2) plus a model of solvation (25 atoms): 999 s on 32 vCPUs (AMD EPYC).", "convergence of saddles, with the descents to their ends, by B3LYP-D4 in C-PCM water, in PySCF, 3 runs (25 atoms): 440 to 546 s each on 8 vCPUs (AMD EPYC).", "relaxation of the lowest candidates by B3LYP-D4 in C-PCM water, in PySCF, 4 runs (25 atoms): 290 to 368 s each on 8 vCPUs (AMD EPYC).", "vibrations by B3LYP-D4 in C-PCM water, in PySCF, 7 runs (25 atoms): 457 to 688 s each on 16 vCPUs (AMD EPYC, Intel Xeon).", "search by a learned potential (OrbMol-v2) plus a model of solvation, 2 runs (11 to 14 atoms): 186 to 298 s each on 16 vCPUs (AMD EPYC).", "relaxation of the lowest candidates by B3LYP-D4 in C-PCM water, in PySCF, 5 runs (3 to 14 atoms): 17 to 114 s each on 4 vCPUs (AMD EPYC, Intel Xeon).", "vibrations by B3LYP-D4 in C-PCM water, in PySCF, 5 runs (3 to 14 atoms): 7 to 252 s each on 4 vCPUs (AMD EPYC, Intel Xeon).", "search by a learned potential (OrbMol-v2) plus a model of solvation, 3 runs (3 to 10 atoms): 10 to 273 s each on 4 vCPUs (AMD EPYC).", "def2-TZVPD single points in PySCF, in four functionals in SMD water, and in ωB97M-V also in C-PCM and a vacuum, 12 runs (3 to 25 atoms): 18 to 1,034 s each on 4 vCPUs (AMD EPYC, Intel Xeon)."]}